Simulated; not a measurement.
{"formula": "LiCu3MnSe4", "space_group": "P-43m", "property": "Bader charges", "method": {"name": "r²SCAN, with Bader's analysis of the density", "program": "our DFT code", "known_error": "In our tests on over 100 crystals, our DFT code's and VASP's mean charges of an element differed by 0.01 e in the median, and by about 0.3 e at most, in perchlorates, where our DFT code's match a calculation with all the electrons."}, "notes": ["A Bader charge is not an oxidation state: in a salt it's usually smaller, and in an alloy it also counts how the atoms share the space.", "Our own script averages the atoms' charges, and gives any maximum of the density on a bond between two like atoms of a non-metal or metalloid to those atoms.", "Electrons between the atoms, as in an electride, count as an atom's unless the density has a maximum there.", "The remaining notes are on the crystal's structure and ground state.", "r²SCAN can give a metal moments that are too large, or that the real one lacks, and can choose the wrong order."], "caution": "The crystal's structure or ground state is in some doubt; see the notes after the results.", "structure": {"cell": {"a": 5.675}, "sites": [["Li", "1a", 0, 0, 0], ["Cu", "3c", 0, 0.5, 0.5], ["Mn", "1b", 0.5, 0.5, 0.5], ["Se", "4e", 0.2547, 0.2547, 0.2547]], "relaxed_in": "r²SCAN", "starting_structure": "a calculated one from the Open Quantum Materials Database"}, "values": {"mean_charges_e": {"Li": 0.88, "Cu": 0.44, "Mn": 1.05, "Se": -0.82}, "mean_basin_volumes_Å3": {"Li": 3.8, "Cu": 14.8, "Mn": 11.6, "Se": 30.7}}, "ground_state": {"method": "r²SCAN", "program": "our DFT code", "energy_above_hull_meV_per_atom": 35, "magnetic_order": "ferromagnetic"}, "notes_on_the_results": {"notes": ["The remaining notes are on the crystal's structure and ground state.", "The Mn ions lie on a symmetry axis and, by a rough count from the net moment, may have their d level partly filled. Uniform strains that split it led to no clearly lower state, but no run started from a Jahn–Teller distortion that alternates from ion to ion. So r²SCAN could have missed a gap that needs such a distortion, or an order of the orbitals or charges."]}, "run_times": {"this_property": ["Our DFT code, r²SCAN single point with Bader charges (9 atoms, 500 k-points, spin-polarised): 3.0 min on 4 vCPUs (Intel Xeon)."]}}